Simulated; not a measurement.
{"formula": "Rb2SrCaF6", "space_group": "P2_1/c", "property": "Bader charges", "method": {"name": "r²SCAN, with Bader's analysis of the density", "program": "our DFT code", "known_error": "In our tests on over 100 crystals, our DFT code's and VASP's mean charges of an element differed by 0.01 e in the median, and by about 0.3 e at most, in perchlorates, where our DFT code's match a calculation with all the electrons."}, "notes": ["A Bader charge is not an oxidation state: in a salt it's usually smaller, and in an alloy it also counts how the atoms share the space.", "Our own script averages the atoms' charges, and gives any maximum of the density on a bond between two like atoms of a non-metal or metalloid to those atoms.", "The remaining notes are on the crystal's structure and ground state.", "The gap of a halide in r²SCAN is typically 25 to 35% too narrow, by our tests."], "values": {"mean_charges_e": {"Rb": 0.9, "Sr": 1.7, "Ca": 1.67, "F": -0.86}, "mean_basin_volumes_Å3": {"Rb": 26.4, "Sr": 16.7, "Ca": 11.5, "F": 17.8}}, "structure": {"cell": {"a": 6.411, "b": 6.457, "c": 11.106, "beta": 125.1}, "sites": [["Rb", "4e", 0.2577, 0.0316, 0.7504], ["Sr", "2a", 0, 0, 0], ["Ca", "2d", 0.5, 0, 0.5], ["F", "4e", 0.1888, 0.02, 0.2582], ["F", "4e", 0.2593, 0.7075, 0.0363], ["F", "4e", 0.3314, 0.2226, 0.0375]], "relaxed_in": "r²SCAN", "starting_structure": "a calculated one from the Alexandria database"}, "ground_state": {"method": "r²SCAN", "program": "our DFT code", "energy_above_hull_meV_per_atom": 24, "magnetic_order": "none"}, "run_times": {"this_property": ["Our DFT code, r²SCAN single point with Bader charges (20 atoms, 96 k-points): 11 s on 16 vCPUs (Intel Xeon)."]}}